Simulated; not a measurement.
{"formula": "Hf2Cu2Sn", "space_group": "Cmmm", "property": "optical response and colour of a metal", "method": {"name": "r²SCAN", "program": "dft", "known_error": "In our tests on 21 metals, its reflectance near 633 nm missed the measured one by 4 percentage points in the median, but by 19 to 28 in copper, TiN and AuAl₂, and in an earlier test by 38 in VN."}, "notes": ["The spectrum is that of independent particles, without local fields or spin–orbit coupling. The free electrons' damping isn't calculated, but taken as 0.1 eV. The transitions between bands are smeared by 0.1 eV, and their lifetimes, which would smooth peaks and dips, are left out.", "A reflectance is a flat surface's at normal incidence, and the colour is that of its mirror reflection in daylight. They and ε are means over polarisations. The film is free-standing and has that mean ε, and the sunlight is AM1.5G. The sphere is far smaller than the wavelength, and a value for a range is a mean over photon energy. The dip is the lowest clear local minimum from 390 to 750 nm, and its place is only rough.", "r²SCAN puts the filled d bands of Cu too high, so any transitions from them begin too low, in a true metal by some tenths of an eV.", "The lowest plasmon is taken as the first energy at which ε₁ rises through zero with an ε₂ under 2, or under 5 if that zero is sharp. The strongest peak of energy loss can lie far higher. Over 8 eV ε₁ often grazes zero, so the plasmon can be many eV wide, and another zero could have counted. Its energy hasn't been tested against measurement."], "values": {"unscreened_plasma_energy_of_free_electrons_eV": 4.16, "least_unscreened_plasma_energy_over_polarisations_eV": 3.56, "polarisation_of_plasmon_and_onset": "along c", "lowest_plasmon_eV": 16.14, "interband_onset_eV": null, "reflectance_percent": {"450 nm": 49, "550 nm": 52, "633 nm": 53, "650 nm": 52}, "permittivity_at_633_nm": {"ε1": 4.5, "ε2": 23}, "dip_in_reflectance": {"wavelength_nm": 710, "reflectance_percent": 49}, "interband_ε2": {"0.5 eV": 45, "0.75 eV": 30, "1 eV": 31, "1.25 eV": 25, "1.5 eV": 18, "2 eV": 23, "3 eV": 14, "5 eV": 9.2}, "colour_CIELAB": {"L*": 77, "a*": 0, "b*": 3, "C*": 3}, "sunlight_absorbed_by_an_opaque_piece_percent": 45, "daylight_through_a_10_nm_film_percent": 23, "width_of_hyperbolic_range_eV": 0.0, "absorption_of_a_small_sphere_in_water_um2_per_um3": {"400 to 700 nm": 14, "700 to 1350 nm": 5.6}, "mean_interband_ε2_from_800_to_2500_nm": 29}, "structure": {"cell": {"a": 4.179, "b": 13.043, "c": 3.217}, "sites": [["Hf", "4i", 0, 0.1315, 0], ["Cu", "4j", 0, 0.2998, 0.5], ["Sn", "2c", 0.5, 0, 0.5]], "relaxed_in": "r²SCAN", "starting_structure": "a calculated one from the Alexandria database"}, "ground_state": {"method": "r²SCAN", "program": "dft", "energy_above_hull_meV_per_atom": 52, "magnetic_order": "none"}, "notes_on_the_results": {"notes": ["The free electrons' plasma energy is 4.16 eV (3.6 along a, 3.6 along b and 5.1 along c). The plasmon is given for light polarised along c, where the crystal conducts best. That polarisation's ε₁ first rises through zero at 1.71 eV, but with an ε₂ of 14 that is too damped to count as a plasmon. The lowest zero that is sharp, or has little loss, is the plasmon at 16.14 eV.", "Up to 8 eV, the mean ε₂ of the transitions between bands has a local peak of 23 at 2.0 eV. For light polarised along c, the ε₂ of the transitions between bands is already over 1 at 0.3 eV, the lowest energy that is looked at, so no onset is given. A clear window, in which it stays under 1 just above the plasmon, is looked for only where the plasmon lies under 5 eV.", "At 633 nm, depending on the polarisation, it reflects 58% along a, 50% along b and 52% along c, a contrast of 8 points.", "The absorption of a small sphere of it in water has no strong, clear peak between 0.5 and 5 eV, but rises to 56 μm² per μm³ by 5 eV. The sphere's plasmon needs ε₁ near −3.5 and a small ε₂.", "From 3.48 eV to 4.83 eV, ε₁ is negative for one polarisation and positive for another, and that is the widest of several such stretches. But to count as hyperbolic it has to be larger in size than ε₂ in both, and no such range is 0.05 eV wide. Within that stretch it comes nearest at 4.52 eV, where ε is 0.89 + 9.2i along a, −1.1 + 13i along b and −2.4 + 11i along c.", "The remaining notes are on the crystal's structure and ground state.", "The crystal lies 52 meV per atom above another structure of this formula, one from Alexandria in space group P4/mbm."]}, "run_times": {"this_property": ["r²SCAN single point with independent-particle optics (5 atoms, 672 k-points, 336-point k-mesh for the optics, 90 bands, k·p interpolation between the k-points): 2.4 min on 4 vCPUs (Intel Xeon)."]}}